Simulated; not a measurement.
{"formula": "TaS2", "space_group": "P6_3/mmc", "property": "surface energy and work function", "of": {"face": "(0 0 0 1)", "terminations": ["S, with Ta at 1.55 Å and S at 3.09 Å beneath it as cut", "S, with Ta at 1.53 Å and S at 3.05 Å beneath it as cut"]}, "method": {"name": "r²SCAN+rVV10 on a slab", "program": "dft", "known_error": "In our r²SCAN tests on four faces of Fe and Ni, work functions were 0.25 to 1.0 eV too low, and Fe's mean surface energy matched measurement; other magnets' are untested."}, "notes": ["The slab was started in the crystal's magnetic order, and no other was tried at the face.", "The surface stress is rough: in our test on one face of a metal, it went from 0.8 to 1.9 N/m with the mesh and the thickness.", "Layers, chains or molecules can stay where the learned potential left them, with forces under the limit, so the outer atoms' moves are unsure.", "The cut breaks no bond between nearest neighbours.", "The slab's two sides differ, so its energy and stress are their means, and any pair of numbers is in the order of the terminations.", "The slab is bare and stoichiometric. A learned potential (PET-OMat) chose its cut and starting positions, from which r²SCAN+rVV10 relaxed it, with its middle held. A reconstruction may have been missed, and no other thickness was tried.", "The values leave out spin–orbit coupling.", "The remaining notes are on the crystal's structure and ground state.", "r²SCAN+rVV10 can give a metal moments that are too large, or that the real one lacks, and can choose the wrong order."], "caution": "The crystal's structure or ground state is in some doubt; see the notes after the results.", "values": {"mean_surface_energy_J_per_m2": 0.21, "cleavage_energy_meV_per_A2": 26.8, "work_function_eV": [6.01, 5.19], "mean_tensile_surface_stress_averaged_over_directions_N_per_m": 0.0, "outer_atoms_move_out_from_slab_middle_A": [{"S": 0.01}, {"S": 0.0}]}, "measured": ["Measured on TaS2 (P-3m1): work function 5.2 eV."], "structure": {"cell": {"a": 3.344, "c": 23.96}, "sites": [["Ta", "2a", 0, 0, 0], ["Ta", "2b", 0, 0, 0.25], ["S", "4f", "1/3", "2/3", 0.0637], ["S", "4f", "1/3", "2/3", 0.6854]], "relaxed_in": "r²SCAN+rVV10", "starting_structure": "a calculated one from the Materials Cloud three-dimensional crystals database, as copied in the data set Massive Atomic Diversity", "slab": {"atoms": 48, "thickness_A": 24.0, "surface_cell": {"a": 3.34, "b": 11.59, "gamma": 90.0}}}, "ground_state": {"method": "r²SCAN+rVV10", "program": "dft", "energy_above_hull_meV_per_atom": 0, "magnetic_order": "antiferromagnetic", "kind_of_order_is_decided_in_this_method": false}, "notes_on_the_results": {"notes": ["The remaining notes are on the crystal's structure and ground state.", "The magnetic order is undecided, since the states that were compared may fill their orbitals differently."]}, "run_times": {"this_property": ["The learned potential PET-OMat, first guess at the structure, which DFT may not use (48 atoms): 11 s on 4 vCPUs (Intel Xeon).", "The learned potential PET-OMat, screening and relaxations of candidate slabs, 2 runs: 2.0 min (at most 96 atoms, 4 faces) and 4.9 min (at most 168 atoms, 1 face) on 16 vCPUs (AMD EPYC).", "r²SCAN+rVV10 relaxation in a fixed cell (48 atoms, 44 k-points, spin-polarised, cell with vacuum, 6 steps): 9 s on one H100 GPU.", "r²SCAN+rVV10 single point (48 atoms, 85 k-points, spin-polarised, cell with vacuum): 1.9 min on 16 vCPUs (AMD EPYC).", "r²SCAN+rVV10 single point (48 atoms, 255 k-points, spin-polarised): 6 s on one H100 GPU.", "Together these used 2.4 vCPU-hours and 15 s of an H100."]}}